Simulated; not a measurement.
{"formula": "AgAsS2", "space_group": "C2/c", "property": "refractive index and optical absorption", "method": {"name": "r²SCAN by independent particles, moved to HSE06's gap, without excitons, local fields, phonons or spin–orbit coupling", "program": "dft", "known_error": "In our tests on 54 crystals with direct gaps over 1.2 eV, it missed the refractive index measured below the gap by 3% on average, while Abbe numbers were about a quarter too high, and absorption near the edge was often only half the measured."}, "notes": ["Local fields, which are strong in a molecule or a molecular ion, would lower the index most along its bonds, and can halve the birefringence.", "The onsets share the error of HSE06's gap. In our tests on 80 compounds of Cu or Ag, HSE06 missed the measured gap by 0.35 eV on average, and was usually too narrow.", "Coordinates of k are in the reciprocal axes of the conventional cell.", "The remaining notes are on the crystal's structure and ground state.", "r²SCAN puts Cu's and Ag's filled d levels too high, so such a compound's gap is typically 0.6 to 1.1 eV too narrow, and can close."], "caution": "Some of these results are doubtful; see the notes after them.", "values": {"refractive_index_at_long_wavelengths": 3.36, "electronic_permittivity": 11.3, "refractive_index_at_589_nm": 4.26, "refractive_index_at_589_nm_by_polarisation": {"along b": 3.21, "at 10° from a": 3.35, "at 22° from c": 5.73}, "birefringence_at_long_wavelengths": 1.157, "birefringence_at_589_nm": 2.518, "abbe_number": null, "onset_of_direct_absorption_at_1_per_μm_eV": 1.5, "onset_above_band_gap_eV": 0.09, "onset_of_direct_absorption_at_10_per_μm_eV": 2.18, "direct_absorption_at_589_nm_per_μm": 7.3, "efficiency_of_an_ideal_solar_cell_0.5_μm_thick_by_direct_absorption_percent": 29.0}, "measured": ["Measured on AgAsS2 (smithite, C2/c): refractive index 3.27 (at 589 nm, uncertainty 0.09, strongly birefringent).", "Measured on AgAsS2 (trechmannite, R-3): refractive index 2.6 (single crystal, at 589 nm, in the basal plane).", "Measured on AgAsS2 (trechmannite, R-3): size of the birefringence 0.05 (at 589 nm)."], "structure": {"cell": {"a": 7.599, "b": 7.96, "c": 6.45, "beta": 122.29}, "sites": [["Ag", "4e", 0, 0.1161, 0.25], ["As", "4e", 0, 0.5932, 0.25], ["S", "8f", 0.2184, 0.4079, 0.2348]], "relaxed_in": "r²SCAN", "starting_structure": "a calculated one from the Alexandria database"}, "ground_state": {"method": "r²SCAN", "program": "dft", "energy_above_hull_meV_per_atom": 41, "magnetic_order": "none"}, "notes_on_the_results": {"notes": ["Every transition is moved up by 0.60 eV, which makes the least direct gap 1.49 eV, as in HSE06. The band gap in HSE06 is 1.41 eV, and without phonons nothing is absorbed between the two.", "The transition across r²SCAN's least direct gap, at a point near k = (0.95, 0.01, −0.26), is weak: its Kane energy 2|p|²/m is 0.91 eV, as a mean over polarisations. The first transition at that point whose mean Kane energy is 1 eV or more lies 1.70 eV higher.", "Some polarisation reaches 1 per μm at 1.49 eV, and at 1.89 eV all of them do, a spread of 0.39 eV. The first polarisation lies at 8° from a and the last at 46° from c, 84° apart.", "Up to 8 eV, the mean ε₂, smoothed by 0.1 eV, has a peak of 15 at 3.6 eV.", "Light of 589 nm lies above the direct gap, so the index there is the real part of a complex one, which we haven't tested and which can change fast with the wavelength. The mean index rises by 0.3891 from 656 to 486 nm, for an Abbe number of 8.4, which doesn't count, since the crystal absorbs at or near those wavelengths.", "Sunlight (AM1.5G) offers 32.5 mA/cm² above the band gap of 1.41 eV, of which a film 500 nm thick on a mirror, with no reflection at its front, absorbs 28.4 by direct transitions. With only the radiative loss of a perfect absorber with that gap, a film's efficiency would be 29.0%.", "The remaining notes are on the crystal's structure and ground state.", "The crystal's relaxation began in space group P-1 with 8 atoms in the primitive cell, and ended within 0.03 Å of the higher symmetry of space group C2/c.", "The crystal lies 41 meV per atom above another structure of this formula, a measured one (COD 9008166) in space group R-3."]}, "run_times": {"this_property": ["HSE06 single point with band energies (8 atoms, 100 k-points, bands at 16 k-points): 39 s on 16 vCPUs (Intel Xeon).", "r²SCAN single point with independent-particle optics (8 atoms, 240 k-points, 120-point k-mesh for the optics, 79 bands, k·p interpolation between the k-points): 82 s on 4 vCPUs (Intel Xeon).", "r²SCAN single point with independent-particle optics (8 atoms, 240 k-points, 1 k-point for the optics, 12 empty bands): 36 s on 4 vCPUs (Intel Xeon).", "Together these used 18 vCPU-minutes."]}}